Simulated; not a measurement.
{"formula": "C14H20BClFeOSn", "space_group": "P-1", "property": "refractive index and optical absorption", "method": {"name": "r²SCAN+rVV10 by independent particles, moved to HSE06's gap, without excitons, local fields, phonons or spin–orbit coupling", "program": "dft"}, "notes": ["The onsets rest on HSE06's gap, which is too narrow in such crystals, and leave out excitons, which lower a real edge and so take back much of that error, or reverse it. In our two tests, that gap lay 0.3 and 0.4 eV above the measured edge of absorption.", "Coordinates of k are in the reciprocal axes of the conventional cell.", "The remaining notes are on the crystal's structure and ground state.", "In a crystal of molecules, the gap in r²SCAN+rVV10 was typically 35 to 45% narrower than by G₀W₀ in our tests."], "caution": "Some of these results are doubtful; see the notes after them.", "structure": {"cell": {"a": 6.813, "b": 7.466, "c": 15.124, "alpha": 86.93, "beta": 83.16, "gamma": 79.94}, "sites": [["Fe", "2i", 0.0036, 0.2307, 0.1365], ["Sn", "2i", 0.1459, 0.3521, 0.3464], ["H", "2i", 0.0024, 0.8371, 0.513], ["H", "2i", 0.0689, 0.9201, 0.612], ["H", "2i", 0.0552, 0.5928, 0.1408], ["H", "2i", 0.078, 0.0853, 0.9337], ["H", "2i", 0.1098, 0.0601, 0.7552], ["H", "2i", 0.1679, 0.4158, 0.9871], ["H", "2i", 0.2041, 0.7125, 0.566], ["H", "2i", 0.2357, 0.7585, 1.0032], ["H", "2i", 0.2875, 0.7164, 0.715], ["H", "2i", 0.2921, 0.7991, 0.3879], ["H", "2i", 0.3236, 0.4607, 0.4791], ["H", "2i", 0.3445, 0.0746, 0.0271], ["H", "2i", 0.338, 0.7039, 0.2226], ["H", "2i", 0.3662, 0.5327, 0.8677], ["H", "2i", 0.3562, 0.9722, 0.4494], ["H", "2i", 0.4146, 0.2602, 0.7759], ["H", "2i", 0.478, 0.4877, 0.377], ["H", "2i", 0.4678, 0.7864, 0.125], ["H", "2i", 0.4791, 0.2682, 0.4292], ["H", "2i", 0.4547, 0.1599, 0.6236], ["B", "2i", 0.3611, 0.9932, 0.2282], ["C", "2i", 0.0578, 0.7987, 0.5772], ["C", "2i", 0.1357, 0.4549, 0.1343], ["C", "2i", 0.1445, 0.9663, 0.8964], ["C", "2i", 0.162, 0.9526, 0.8019], ["C", "2i", 0.1937, 0.3328, 0.2062], ["C", "2i", 0.1952, 0.3606, 0.0529], ["C", "2i", 0.2275, 0.7935, 0.9333], ["C", "2i", 0.2555, 0.7713, 0.7808], ["C", "2i", 0.288, 0.1801, 0.0744], ["C", "2i", 0.2899, 0.1606, 0.1691], ["C", "2i", 0.2957, 0.6733, 0.8618], ["C", "2i", 0.3864, 0.3992, 0.416], ["C", "2i", 0.3874, 0.9027, 0.3864], ["C", "2i", 0.4437, 0.7951, 0.1974], ["O", "2i", 0.3412, 0.0364, 0.3171], ["Cl", "2i", 0.0628, 0.3415, 0.6453]], "relaxed_in": "r²SCAN+rVV10", "starting_structure": "a measured one from the Crystallography Open Database"}, "values": {"refractive_index_at_long_wavelengths": 1.73, "electronic_permittivity": 3.0, "refractive_index_at_589_nm": 1.76, "refractive_index_at_589_nm_by_polarisation": {"at 47° from c": 1.72, "at 46° from b": 1.74, "at 10° from a": 1.82}, "birefringence_at_long_wavelengths": 0.083, "birefringence_at_589_nm": 0.102, "abbe_number": 37, "onset_of_direct_absorption_at_1_per_μm_eV": 4.51, "onset_above_band_gap_eV": 0.01, "onset_of_direct_absorption_at_10_per_μm_eV": 5.48, "direct_absorption_at_589_nm_per_μm": 0, "efficiency_of_an_ideal_solar_cell_0.5_μm_thick_by_direct_absorption_percent": 0.0}, "ground_state": {"method": "r²SCAN+rVV10", "program": "dft", "energy_above_hull_meV_per_atom": 173, "magnetic_order": "none"}, "notes_on_the_results": {"notes": ["The shift to HSE06's gap, of 1.56 eV, is probably set by d or f levels. It would then be false for the other transitions, and this spectrum far from the real one.", "Every transition is moved up by 1.56 eV, which makes the least direct gap 4.51 eV, as in HSE06. That is also its band gap, to within 0.02 eV.", "The transition across r²SCAN+rVV10's least direct gap, at the zone-boundary point k = (0.5, 0.5, 0.5), is weak: its Kane energy 2|p|²/m is 0.08 eV, as a mean over polarisations. Several states lie at each end, and the Kane energy is summed over those at one end. The first transition at that point whose mean Kane energy is 1 eV or more lies 1.78 eV higher.", "Some polarisation reaches 1 per μm at 4.51 eV, and each has done so by 5.42 eV. But they don't all reach it at once until 6.33 eV.", "Up to 12 eV, the mean ε₂, smoothed by 0.1 eV, has peaks of 0.28 at 4.8 eV, 0.75 at 5.6 eV, 4.1 at 6.5 eV and 4.0 at 9.2 eV.", "If this gap lies between the filled and the empty d levels of Fe, HSE06 may overstate it, since in pyrite it sets such levels over 1 eV farther apart than GW does (Zhang and Jiang, 2021, Front. Chem. 9, 747972). The onsets would then be too high, and the index too low."], "on_the_method": {"known_error": "In our test on pyrite, in which so large a shift was set by d levels, this method put the edge of absorption over 1 eV too high."}}, "run_times": {"this_property": ["HSE06 single point with band energies (78 atoms, 12 k-points, bands at 7 k-points): 48 s on 32 vCPUs (Intel Xeon).", "r²SCAN+rVV10 single point with independent-particle optics (78 atoms, 24 k-points, 316 bands, k·p interpolation between the k-points): 2.5 min on 16 vCPUs (Intel Xeon).", "r²SCAN+rVV10 single point with independent-particle optics (78 atoms, 24 k-points, 1 k-point for the optics, 118 empty bands): 42 s on 16 vCPUs (AMD EPYC).", "Together these used 77 vCPU-minutes."]}}